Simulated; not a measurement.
{"formula": "Ba2ZrTaS6", "space_group": "P2_1/c", "property": "Bader charges", "method": {"name": "r²SCAN, with Bader's analysis of the density", "program": "our DFT code", "known_error": "In our tests on over 100 crystals, our DFT code's and VASP's mean charges of an element differed by 0.01 e in the median, and by about 0.3 e at most, in perchlorates, where our DFT code's match a calculation with all the electrons."}, "notes": ["A Bader charge is not an oxidation state: in a salt it's usually smaller, and in an alloy it also counts how the atoms share the space.", "Our own script averages the atoms' charges, and gives any maximum of the density on a bond between two like atoms of a non-metal or metalloid to those atoms.", "Electrons between the atoms, as in an electride, count as an atom's unless the density has a maximum there.", "The values leave out spin–orbit coupling."], "values": {"mean_charges_e": {"Ba": 1.54, "Zr": 2.1, "Ta": 2.13, "S": -1.22}, "mean_basin_volumes_Å3": {"Ba": 26.2, "Zr": 12.6, "Ta": 12.2, "S": 27.1}}, "structure": {"cell": {"a": 6.974, "b": 6.978, "c": 12.076, "beta": 125.22}, "sites": [["Ba", "4e", 0.2558, 0.0298, 0.7501], ["Zr", "2a", 0, 0, 0], ["Ta", "2d", 0.5, 0, 0.5], ["S", "4e", 0.2081, 0.0009, 0.2549], ["S", "4e", 0.252, 0.7176, 0.0245], ["S", "4e", 0.3069, 0.2269, 0.0241]], "relaxed_in": "r²SCAN", "starting_structure": "a calculated one from the Open Quantum Materials Database"}, "ground_state": {"method": "r²SCAN", "program": "our DFT code", "energy_above_hull_meV_per_atom": 38, "magnetic_order": "none"}, "run_times": {"this_property": ["Our DFT code, r²SCAN single point with Bader charges (20 atoms, 200 k-points): 31 s on 16 vCPUs (AMD EPYC)."]}}